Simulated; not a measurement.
{"formula": "HfV2O7", "space_group": "Pa-3", "property": "infrared spectrum", "method": {"name": "r²SCAN, from the harmonic vibrations at Γ and the Born charges", "program": "dft", "known_error": "In our tests of r²SCAN on 200 measured infrared and Raman lines of 41 crystals, half of the frequencies were within 1.6% and nine in ten within 7%, soft ones worst, but no intensity was compared with a measurement."}, "notes": ["By symmetry, the optical modes are 4Ag + 4Eg + 12Tg, seen in Raman spectra alone; 17Tu, seen in infrared spectra alone; and 6Au + 6Eu, seen in neither.", "The lines are at their harmonic, transverse frequencies. Stability away from Γ wasn't calculated. Only some are described one by one, mostly the strongest. Intensities are areas, averaged over directions and for a mole of the formula as it's written. A relative one has the largest as 100, and is null where symmetry forbids the line. Only the main shares of the kinetic energy are given. A line with no motion named may still stretch bonds.", "The values leave out spin–orbit coupling.", "The remaining notes are on the crystal's structure and ground state.", "In our tests on thirteen oxides of pentavalent V, the gap in r²SCAN was from 13% narrower than the measured one to 30% wider, and more often wider."], "values": {"infrared_active_lines": 17, "strongest_line_cm-1": 808, "its_intensity_km_per_mol": 10925, "total_intensity_km_per_mol": 18153, "highest_polar_longitudinal_frequency_cm-1": 1031, "lines": [{"frequency_cm-1": 47, "symmetry": "Eu", "relative_intensity": null, "raman_active": false, "kinetic_energy": "O 44%, Hf 43%"}, {"frequency_cm-1": 210, "symmetry": "Tu", "relative_intensity": 17, "raman_active": false, "kinetic_energy": "O 53%, Hf 35%"}, {"frequency_cm-1": 232, "symmetry": "Tu", "relative_intensity": 2, "raman_active": false, "kinetic_energy": "O 65%, Hf 18%, V 17%", "motion": "shifts V₂O₇ groups"}, {"frequency_cm-1": 354, "symmetry": "Tu", "relative_intensity": 2, "raman_active": false, "kinetic_energy": "O 67%, V 29%", "motion": "bends V₂O₇ groups"}, {"frequency_cm-1": 377, "symmetry": "Tu", "relative_intensity": 2, "raman_active": false, "kinetic_energy": "O 71%, V 27%", "motion": "bends V₂O₇ groups"}, {"frequency_cm-1": 739, "symmetry": "Tu", "relative_intensity": 37, "raman_active": false, "kinetic_energy": "O 77%, V 23%", "motion": "stretches V–O"}, {"frequency_cm-1": 808, "symmetry": "Tu", "relative_intensity": 100, "raman_active": false, "kinetic_energy": "O 65%, V 35%", "motion": "stretches V–O antisymmetrically"}, {"frequency_cm-1": 1055, "symmetry": "Tg", "relative_intensity": null, "raman_active": true, "kinetic_energy": "O 80%, V 20%", "motion": "stretches V–O antisymmetrically"}], "all_absorbing_lines_cm-1": [49, 71, 92, 115, 145, 172, 210, 232, 304, 308, 354, 360, 377, 739, 808, 819, 999], "their_relative_intensities": [0, 0, 1, 1, 0, 2, 17, 2, 0, 0, 2, 0, 2, 37, 100, 1, 1]}, "structure": {"cell": {"a": 8.874}, "sites": [["Hf", "4a", 0, 0, 0], ["V", "8c", 0.3854, 0.3854, 0.3854], ["O", "4b", 0.5, 0.5, 0.5], ["O", "24d", 0.0634, 0.704, 0.4079]], "relaxed_in": "r²SCAN", "starting_structure": "a calculated one from the Materials Project"}, "ground_state": {"method": "r²SCAN", "program": "dft", "energy_above_hull_meV_per_atom": 0, "magnetic_order": "none"}, "notes_on_the_results": {"notes": ["The Born charges, as means over directions and each element's atoms, are 7.53 for Hf, 4.72 for V and −2.43 for O. A flat surface's strongest phonon polariton, at which the permittivity is −1, lies at 972 cm⁻¹."]}, "run_times": {"this_property": ["r²SCAN DFPT Γ-point phonons, permittivity and Born charges with their ground state (40 atoms, 3×3×3 k-mesh): 15 min on 16 vCPUs (AMD EPYC)."]}}